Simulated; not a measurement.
{"material": "GaN with Mg on 33.3% of the cation sites and Nb on 16.7% of the cation sites, stress-free", "series": ["GaN with 2n Mg on cation sites and n Nb on cation sites, in a cell of 48 formula units, stress-free: the number n changes", "GaN with 16 X on cation sites and 8 Nb on cation sites, in a cell of 48 formula units, stress-free: the element X changes", "GaN with 16 Mg on cation sites and 8 X on cation sites, in a cell of 48 formula units, stress-free: the element X changes"], "method": "Plane-wave PAW DFT in our DFT code, with static nuclei, in a neutral periodic cell of 48 formula units, Ga24Mg16Nb8N48. Structures were searched with the learned potential PET-MAD, which also proposed the steps, and relaxed on r²SCAN+rVV10's forces at the k-point (¼, ¼, ¼). Values in r²SCAN, PBEsol and LDA are each relaxed again in that functional, on its own lattice, and HSE06's are single points on the r²SCAN+rVV10 structures. Energies, gaps and charges are taken on four k-points that include Γ, after a search for lower electronic states, which also tries spin in the main method, and in the others if the gap is narrow. A gap is between the last filled and the first empty level there, a defect's included. The smooth cutoff is centred at 570 eV, or 510 eV in HSE06. The cell's size and c/a are free, and it keeps its hexagonal shape. The cations are in one fixed quasi-random arrangement. Coordinations are Hoppe's effective ones, with their weighted bond lengths. The dopants' and vacancies' sites aren't searched again in the reversed state, so it can differ in energy. Uniform reversal is a climbing elastic band on which the columns of atoms along c are held in step. The atoms are otherwise free. A barrier is its top over the starting state. That top wasn't tested for a second unstable direction, so a lower way may lie beside it. The polarisation is half the charge that a reversal moves along c, by Berry phases. Those phases, and the images' and the reversed state's energies, are at (¼, ¼, ¼). The steepest slope is the field along c at which the band's own path would run downhill throughout. Nothing is relaxed in a field, so it only estimates the intrinsic coercive field. Real films switch by nuclei and moving walls, at lower fields. The free path holds no atoms, and its barrier depends on the cell's size. It was searched with PET-MAD, on which its way between the saddles rests. The other methods have only the saddle that is highest in the main one.", "known_errors": ["The checks against measurements give mean differences, for r²SCAN+rVV10 unless another method is named. Our marks were set beforehand. A value's is in brackets, and changes between compositions or stresses have to be within 50% of their size, with 80% going the right way.", "The polarisation, against the remanent one of AlScN, AlBN, AlYN, AlGdN, GaScN and ZnMgO films: 7% off on 15 values (mark 10%); the changes are 37% off; 6 of 6 go the right way. This met our marks.", "The steepest slope of a uniform reversal's energy against its polarisation, in stress-free cells, against alloy films' coercive fields: 4.0 times as large on 9 values (mark 50%). This missed our marks. In clamped AlScN it's 6 times. Films switch by nuclei and moving walls.", "That slope's relative changes, against those of coercive fields: the changes are 39% off; 12 of 14 go the right way. This met our marks.", "Barriers have no measured values. Other dopants weren't checked, nor the effects of vacancies.", "VASP's r²SCAN+rVV10 differs by 1% on 6 barriers (of 228 meV per formula unit on average).", "In undoped crystals, on 24 barriers (of 409 meV per formula unit on average), the differences from the RPA are 3% for r²SCAN+rVV10, 4% for r²SCAN, 8% for PBEsol, 4% for LDA and 2% for HSE06.", "The free path is searched twice, the second time harder, and the lower sound one is kept. ", "Our DFT code warns that the Berry phases' mesh is coarse, but 2×2×4 k-points changed 7 polarisations by 0.2% at most.", "Another quasi-random arrangement of the dopants changed 12 uniform barriers by 4% on average, and 19 meV per formula unit at most."], "starting_state": {"r²SCAN+rVV10": {"a_A": 3.3, "c_A": 5.19, "c_over_a": 1.573, "mean_u": 0.3851, "least_and_most_buckling_of_a_column_A": [0.46, 0.73], "volume_per_cation_site_A3": 24.48, "by_element": {"Ga": {"coordination": 3.8, "bond_A": 1.952, "bader_charge_e": 1.64}, "Nb": {"coordination": 3.9, "bond_A": 1.951, "bader_charge_e": 2.35}, "Mg": {"coordination": 3.9, "bond_A": 2.054, "bader_charge_e": 1.7}, "N": {"coordination": 3.8, "bond_A": 1.983, "bader_charge_e": -1.78}}}, "gap_eV": {"r²SCAN+rVV10": 1.52, "HSE06": 2.31}}, "uniform_reversal": {"by the layered hexagonal structure": {"motion": "Each buckled layer flattens, and buckles the other way.", "barrier_meV_per_formula_unit": {"r²SCAN+rVV10": 116.2, "r²SCAN": 129.4, "PBEsol": 102.5, "LDA": 95.7, "HSE06": 127.1}, "polarisation_uC_per_cm2": {"r²SCAN+rVV10": 117.9, "r²SCAN": 117.8, "PBEsol": 117.5, "LDA": 119.1}, "steepest_slope_as_a_field_there_and_back_MV_per_cm": {"r²SCAN+rVV10": [12.6, 15.0], "r²SCAN": [14.2, 16.4], "PBEsol": [11.1, 13.7], "LDA": [10.2, 12.9]}, "reversed_state's_energy_meV_per_formula_unit": {"r²SCAN+rVV10": -6.6, "r²SCAN": -6.3, "PBEsol": -7.1, "LDA": -8.0}, "r²SCAN+rVV10": {"anions'_mean_travel_against_the_cations_A": 1.176, "effective_charge_of_an_anion_over_that_travel_e": -3.06, "images": {"charge_switched_uC_per_cm2": [0.0, 7.6, 18.3, 33.3, 54.5, 83.5, 121.6, 158.7, 186.2, 205.9, 219.6, 229.1, 235.8], "energy_meV_per_formula_unit": [0.0, 7.7, 27.6, 55.0, 83.6, 106.5, 116.0, 107.9, 84.3, 53.0, 23.1, 1.8, -6.6], "largest_force_left_eV_per_A": 0.07}}, "top": {"r²SCAN+rVV10": {"a_A": 3.464, "c_A": 4.449, "c_over_a": 1.284, "mean_u": 0.501, "least_and_most_buckling_of_a_column_A": [-0.03, 0.17], "volume_per_cation_site_A3": 23.12, "by_element": {"Ga": {"coordination": 4.2, "bond_A": 2.005, "bader_charge_e": 1.69}, "Nb": {"coordination": 4.4, "bond_A": 2.005, "bader_charge_e": 2.39}, "Mg": {"coordination": 4.5, "bond_A": 2.106, "bader_charge_e": 1.71}, "N": {"coordination": 4.3, "bond_A": 2.037, "bader_charge_e": -1.81}}}, "gap_eV": {"r²SCAN+rVV10": 1.5, "HSE06": 2.18}}}}, "lowest_free_path_found": {"search": "PET-MAD relaxed 10 paths, towards 1 reversed state. The one that was kept, by its r²SCAN+rVV10 top, began as the route by the layered hexagonal structure, taken by single columns. It has 16 high summits in PET-MAD, of which r²SCAN+rVV10 refined 2.", "barrier_meV_per_formula_unit": {"r²SCAN+rVV10": 58.0, "r²SCAN": 54.1, "PBEsol": 53.1, "LDA": 56.9, "HSE06": 51.1}, "r²SCAN+rVV10": {"barrier_eV_per_cell": 2.78, "barrier_over_the_lowest_uniform_one": 0.5, "columns_at_the_top": {"under a fifth of the way": 15, "on their way": 2, "over four fifths of the way": 7}}, "top": {"r²SCAN+rVV10": {"a_A": 3.309, "c_A": 5.25, "c_over_a": 1.587, "mean_u": 0.46, "least_and_most_buckling_of_a_column_A": [-0.67, 0.76], "volume_per_cation_site_A3": 24.89, "by_element": {"Ga": {"coordination": 3.8, "bond_A": 1.948, "bader_charge_e": 1.64}, "Nb": {"coordination": 3.9, "bond_A": 1.95, "bader_charge_e": 2.34}, "Mg": {"coordination": 3.8, "bond_A": 2.052, "bader_charge_e": 1.7}, "N": {"coordination": 3.8, "bond_A": 1.981, "bader_charge_e": -1.78}}}, "gap_eV": {"r²SCAN+rVV10": 1.7, "HSE06": 2.48}}}, "changes": {"from": "GaN, stress-free", "the barrier to uniform reversal by the layered hexagonal structure, in meV per formula unit": {"r²SCAN+rVV10": -374.0, "r²SCAN": -366.0, "PBEsol": -365.6, "LDA": -391.3, "HSE06": -362.6, "methods_agree_on_the_sign": "yes"}, "the barrier on the lowest free path found, in meV per formula unit": {"r²SCAN+rVV10": -68.2, "r²SCAN": -65.9, "PBEsol": -65.4, "LDA": -69.7, "HSE06": -65.3, "methods_agree_on_the_sign": "yes"}, "the polarisation that reverses by the layered hexagonal structure, in μC/cm²": {"r²SCAN+rVV10": -16.3, "r²SCAN": -15.7, "PBEsol": -16.2, "LDA": -17.5, "methods_agree_on_the_sign": "yes"}}, "r²SCAN+rVV10_structure_at_the_top_by_the_layered_hexagonal_structure": {"cell_A": [[10.393, 0.0, 0.0], [0.0, 12.0, 0.0], [0.0, 0.0, 8.898]], "fractional_positions": {"Ga": "0.9905 0.0064 0.9682; 0.1639 0.2527 0.9715; 0.9898 0.9995 0.4716; 0.1718 0.2561 0.4693; 0.9979 0.1725 0.7143; 0.1603 0.4209 0.7235; 0.9947 0.6595 0.1901; 0.9993 0.4952 0.4604; 0.9870 0.6573 0.7502; 0.3362 0.1617 0.2130; 0.5039 0.4182 0.2147; 0.5038 0.2531 0.4718; 0.4985 0.9190 0.2132; 0.5096 0.9200 0.7272; 0.8344 0.2552 0.9592; 0.6678 0.0002 0.4853; 0.8275 0.2543 0.4829; 0.6687 0.1658 0.7321; 0.8384 0.4213 0.7237; 0.6688 0.4927 0.9602; 0.8303 0.9125 0.2125; 0.6708 0.4950 0.4810; 0.8318 0.7486 0.4796; 0.6748 0.6605 0.7260", "Nb": "0.0009 0.1649 0.2291; 0.1541 0.7500 0.4658; 0.1619 0.9252 0.7369; 0.3325 0.1696 0.7279; 0.3342 0.6670 0.2076; 0.3351 0.6656 0.7335; 0.6639 0.1600 0.2104; 0.6728 0.6594 0.2161", "Mg": "0.1675 0.4188 0.2179; 0.0009 0.4933 0.9785; 0.1568 0.7547 0.9758; 0.1668 0.9225 0.2264; 0.3373 0.9992 0.9807; 0.5015 0.2548 0.9705; 0.3403 0.0024 0.4610; 0.5045 0.4180 0.7249; 0.3347 0.4924 0.9712; 0.5086 0.7523 0.9654; 0.3348 0.4954 0.4706; 0.5069 0.7531 0.4768; 0.6706 0.9980 0.9553; 0.8362 0.4174 0.2194; 0.8342 0.7532 0.9610; 0.8320 0.9155 0.7248", "N": "0.9938 0.0066 0.2262; 0.1708 0.2388 0.2247; 0.9981 0.1685 0.4714; 0.1624 0.4125 0.4810; 0.0018 0.0103 0.7148; 0.1630 0.2495 0.7175; 0.9983 0.1696 0.9753; 0.1678 0.4070 0.9625; 0.0010 0.5068 0.2332; 0.1637 0.7457 0.2261; 0.9988 0.6679 0.4755; 0.1524 0.9156 0.4695; 0.9996 0.5017 0.7083; 0.1643 0.7560 0.7179; 0.9989 0.6638 0.9683; 0.1548 0.9262 0.9551; 0.3406 0.0018 0.2222; 0.4992 0.2426 0.2202; 0.3356 0.1776 0.4816; 0.5094 0.4121 0.4586; 0.3266 0.0037 0.7182; 0.5023 0.2421 0.7239; 0.3243 0.1711 0.9605; 0.5087 0.4203 0.9846; 0.3407 0.5101 0.2227; 0.5009 0.7516 0.2225; 0.3218 0.6740 0.4718; 0.5098 0.9205 0.4888; 0.3299 0.5082 0.7207; 0.5033 0.7353 0.7221; 0.3298 0.6707 0.9722; 0.5018 0.9168 0.9541; 0.6610 0.9982 0.2253; 0.8343 0.2413 0.2265; 0.6688 0.1687 0.4636; 0.8331 0.4126 0.4770; 0.6697 0.0088 0.7190; 0.8334 0.2493 0.7206; 0.6778 0.1709 0.9832; 0.8292 0.4114 0.9680; 0.6662 0.5021 0.2272; 0.8370 0.7460 0.2287; 0.6734 0.6604 0.4633; 0.8318 0.9164 0.4561; 0.6758 0.5015 0.7200; 0.8325 0.7447 0.7152; 0.6704 0.6569 0.9833; 0.8423 0.9210 0.9849"}}, "run_times": ["one route's r²SCAN+rVV10 relaxations and elastic bands in our DFT code, with starts and steps from PET-MAD (96 atoms): 1,567 s on 8 vCPUs (Intel Xeon).", "a search for paths with PET-MAD, and its r²SCAN+rVV10 saddles in our DFT code, 2 runs (96 atoms): 3,311 to 7,360 s each on 16 vCPUs (AMD EPYC, Intel Xeon).", "r²SCAN+rVV10 single points in our DFT code, with a search for lower electronic states and Bader charges (96 atoms): 2,580 s on 8 vCPUs (Intel Xeon).", "the phases, bands and saddle relaxed again in r²SCAN, in our DFT code, with steps from PET-MAD (96 atoms): 774 s on 8 vCPUs (Intel Xeon).", "r²SCAN single points in our DFT code, with a search for lower electronic states (96 atoms): 655 s on 8 vCPUs (Intel Xeon).", "the phases, bands and saddle relaxed again in PBEsol, in our DFT code, with steps from PET-MAD (96 atoms): 455 s on 8 vCPUs (Intel Xeon).", "PBEsol single points in our DFT code, with a search for lower electronic states (96 atoms): 166 s on 8 vCPUs (Intel Xeon).", "the phases, bands and saddle relaxed again in LDA, in our DFT code, with steps from PET-MAD (96 atoms): 363 s on 8 vCPUs (Intel Xeon).", "LDA single points in our DFT code, with a search for lower electronic states (96 atoms): 289 s on 8 vCPUs (Intel Xeon).", "HSE06 single points in our DFT code, with a search for lower electronic states (96 atoms): 3,696 s on 16 vCPUs (AMD EPYC).", "r²SCAN+rVV10 single points in our DFT code, with a search for lower electronic states and Berry phases (96 atoms): 554 s on 8 vCPUs (Intel Xeon).", "r²SCAN single points in our DFT code, with a search for lower electronic states and Berry phases (96 atoms): 640 s on 8 vCPUs (AMD EPYC).", "PBEsol single points in our DFT code, with a search for lower electronic states and Berry phases (96 atoms): 200 s on 8 vCPUs (Intel Xeon).", "LDA single points in our DFT code, with a search for lower electronic states and Berry phases (96 atoms): 344 s on 8 vCPUs (Intel Xeon)."]}